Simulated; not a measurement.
{"formula": "CdAlI4", "space_group": "P-1", "property": "relaxed structure and formation energy", "method": {"name": "r²SCAN+rVV10", "program": "our DFT code", "known_error": "On layered crystals in our tests, it missed measured formation enthalpies by 0.08 eV per atom and volumes by 1.9% on average. Its competing phases and elements may have used any of our builds. Put on one zero, their energies agreed within 0.13 meV per atom in nine of ten, but about one magnetic run in fifty ended in another state."}, "notes": ["A learned potential took the relaxation's first steps, and DFT finished it. No distortion of lower symmetry was looked for, except any that an order of spins or orbitals brings, so the crystal may be unstable against one.", "The values with spin–orbit coupling rest on a further run, with no atom moved. All the others leave it out. In our tests on six compounds, our DFT code and VASP differed by 0.01 eV per atom on average in the coupling's effect on the formation energy.", "The hull is built from a list of measured and predicted phases of these elements, in the same method. Most of those were relaxed by a learned potential and then loosely by DFT, which in a few left the potential's cell as it was.", "A label such as I1 counts that element's sites, in the structure's order.", "The formation energy is relative to hcp Cd, fcc Al and solid I₂.", "Our list of phases has no other structure of this formula, so none was compared.", "The gap of a halide in r²SCAN+rVV10 is typically 25 to 35% too narrow, by our tests."], "values": {"formation_energy_eV_per_atom": -0.677, "energy_above_hull_meV_per_atom": 11, "cohesive_energy_eV_per_atom": 2.49, "band_gap_eV": 2.8, "gap_is_direct": false, "least_direct_gap_eV": 2.95, "density_g_per_cm3": 4.61, "volume_Å3_per_atom": 38.83, "magnetic_order": "none", "formation_energy_with_spin_orbit_eV_per_atom": -0.661, "band_gap_with_spin_orbit_eV": 2.72, "least_direct_gap_with_spin_orbit_eV": 2.85, "dimensions_of_bonding": 2, "is_polar": false, "nearest_neighbours_Å": {"Al–I": 2.49, "Cd–Cd": 2.67}, "neighbours": {"Cd": "1 Cd at 2.67 Å and 3 I (1 at 3.04, 1 at 3.06 and 1 at 3.07 Å) [CdI₃, with angles of 83°]", "Al": "4 I (1 at 2.49 and 3 at 2.57 Å) [AlI₄ tetrahedron]", "I1": "1 Al at 2.57 Å and 1 Cd at 3.04 Å (Al–I–Cd 100°)", "I2": "1 Al at 2.57 Å and 1 Cd at 3.07 Å (Al–I–Cd 100°)", "I3": "1 Al at 2.57 Å and 1 Cd at 3.06 Å (Al–I–Cd 100°)", "I4": "1 Al at 2.49 Å"}, "lowest_mixture_of_other_formulas": [{"formula": "CdAl2I8", "space_group": "Pc", "share_of_atoms": 0.611, "formation_energy_eV_per_atom": -0.739, "structure_is_by_analogy": true}, {"formula": "CdI2", "space_group": "P6_3mc", "share_of_atoms": 0.333, "formation_energy_eV_per_atom": -0.71, "structure_is_from": "the Materials Project"}, {"formula": "Al", "share_of_atoms": 0.056}], "energy_above_that_mixture_meV_per_atom": 11}, "structure": {"cell": {"a": 7.273, "b": 7.275, "c": 10.477, "alpha": 76.38, "beta": 83.13, "gamma": 59.89}, "sites": [["Cd", "2i", 0.0022, 0.4547, 0.1311], ["Al", "2i", 0.3334, 0.7544, 0.2324], ["I", "2i", 0.0135, 0.7049, 0.3229], ["I", "2i", 0.3138, 0.0595, 0.3266], ["I", "2i", 0.3287, 0.5972, 0.6768], ["I", "2i", 0.3343, 0.8384, 0.9878]], "relaxed_in": "r²SCAN+rVV10", "before_relaxation": {"source": "a guess, made by putting other elements into another crystal's structure, and relaxing or resizing it with learned potentials", "space_group": "P-1", "cell": {"a": 7.4, "b": 7.419, "c": 10.809, "alpha": 76.04, "beta": 82.59, "gamma": 60.16}, "sites": [["Cd", "2i", 0.0004, 0.4568, 0.1284], ["Al", "2i", 0.3319, 0.7558, 0.2288], ["I", "2i", 0.0185, 0.7014, 0.3166], ["I", "2i", 0.3066, 0.0602, 0.3174], ["I", "2i", 0.3351, 0.5857, 0.6829], ["I", "2i", 0.3346, 0.8368, 0.9912]]}}, "notes_on_the_results": {"notes": ["Through its 3 I, Cd shares corners with 3 Al. Through its 4 I, Al shares corners with 3 Cd.", "The strongest bonds, judged by their lengths, form layers, and the shortest contact between those is I–I at 4.23 Å.", "No moments survive from a start with parallel spins.", "The band gap is indirect, from a point near k = (0.1, 0.33, −0.24) to the zone-boundary point k = (0, 0, 0.5). The least direct gap lies at the zone-boundary point k = (0, 0, 0.5). Here k is in the reciprocal axes of the conventional cell."]}, "run_times": {"relaxation_and_ground_state": ["The learned potential PET-MAD, first guess at the structure, which DFT may not use (12 atoms): 13 s on 4 vCPUs (AMD EPYC).", "Our DFT code, r²SCAN+rVV10 single point (12 atoms, 18 k-points, spin-polarised): 8 s on 16 vCPUs (Intel Xeon).", "Our DFT code, r²SCAN+rVV10 single point (12 atoms, 18 k-points): 21 s on 4 vCPUs (Intel Xeon).", "Our DFT code, r²SCAN+rVV10 relaxation, 2 runs (12 atoms): 12 s (18 k-points, 7 steps) and 20 s (75 k-points, 2 steps) on 16 vCPUs (Intel Xeon).", "Our DFT code, r²SCAN+rVV10 single point with band energies, 3 runs (12 atoms, 24 k-points): from 6 s (bands at 15 k-points) to 30 s (bands at 114 k-points) on 16 vCPUs (Intel Xeon), summing to 51 s.", "Our DFT code, r²SCAN+rVV10+SOC single point with band energies (12 atoms, 18 k-points, bands at 13 k-points): 21 s on 16 vCPUs (Intel Xeon).", "Together these used 32 vCPU-minutes."]}}